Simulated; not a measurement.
{"material": "amorphous SiO₂/largely crystalline HfO₂ with an oxide layer of 75% Al and 25% Y", "family": "dipole layers between amorphous silica and largely crystalline hafnia", "design": {"dopant": "Al", "codopant": "Y", "share": 25}, "added_cations_1e14_per_cm2": {"Al": 5.44, "Y": 1.81}, "method": "Learned potentials made this structure. NEP89 quenched the two films, and PET-MAD relaxed them, and then, with every mass set to 25 u, melted the middle of the stack at 5000 K, held it at 3200 K for 4.5 ps, cooled it to 1400 K in 9 ps and then to 100 K, and relaxed it. r²SCAN at 500 eV (PAW, Γ point, dipole correction) then relaxed it for up to 12 steps, towards 0.12 eV/Å. Atoms tagged 0 stayed where the potentials put them, and those tagged 2 moved as one body. The undoped stacks' and crystalline oxides' values were calculated beforehand in the DFT code, with the same PAW files. A threshold shift is the vacuum step of a blank, which is the same stack with a layer of HfO₂, less this stack's.", "check_against_measurements": "This method missed its check: for six elements, differences between mean shifts were 0.32 V off, where 0.25 was allowed and predicting no change gives 0.44. That supports a large change's direction, and not its size. The other quantities are unchecked. Measured with Al alone, in other stacks: +40 mV for each 10¹⁴/cm² (Suarez-Segovia et al., IEEE Electron Device Letters), and +0.12 V for 0.56 nm of its oxide (Zheng et al., IEEE Transactions on Electron Devices, 2022). Measured with Y alone, in other stacks: −0.14 V for 0.1 nm of its oxide, and −0.22 V for 0.7 nm (Zheng et al., IEEE Transactions on Electron Devices, 2022).", "limits": "There is no silicon channel, gate metal or fixed charge, and the layer was put at the interface by hand. The potentials have no explicit long-range electrostatics. PET-MAD's energies favour large dipoles more than r²SCAN's do, so it probably exaggerates differences between layers. The slab's free faces can set its gap. The melt's height is fixed by an assumed volume for each oxide, which the added thickness mostly repeats.", "note": "This is one small glass. Its step scatters from glass to glass by 0.6 to 1.2 V, depending on the layer, so only the mean of many is a prediction. A state's shares are as the DFT code divides it among the atoms, and another division would give other shares.", "zero_of_the_shifts": "The blank only adds HfO₂ to HfO₂, which should shift nothing, yet its vacuum step lies 0.26 ± 0.05 V from that of the stack with no layer, for an unknown cause. So the zero of these shifts is unsure by about that much, and those from the blank were mostly more negative than the measured ones. This layer's mean shift is negative from the blank and positive from the stack with no layer, so the calculation doesn't show which way it moves a threshold.", "threshold_shift_of_all_cells_V": {"mean": -0.074, "standard_error": 0.081, "cells": 128, "mean_from_the_stack_with_no_layer": 0.19}, "r2SCAN": {"vacuum_step_hafnia_less_silica_eV": -0.396, "slab_gap_eV": 4.156, "highest_filled_state_shares": {"Si": 0.0, "O": 0.95, "Hf": 0.01, "Al": 0.04, "Y": 0.0}, "lowest_empty_state_shares": {"Si": 0.08, "O": 0.56, "Hf": 0.27, "Al": 0.05, "Y": 0.03}, "threshold_shift_V": -1.22, "largest_force_left_eV_per_angstrom": 0.138, "dopants": {"Al": {"effective_coordination_number": 4.1, "oxygen_bond_angstrom": 1.777, "share_of_its_oxygens_on_Si": 0.14, "share_of_its_oxygens_on_Hf": 0.77}, "Y": {"effective_coordination_number": 5.21, "oxygen_bond_angstrom": 2.258, "share_of_its_oxygens_on_Si": 0.09, "share_of_its_oxygens_on_Hf": 0.91}}, "Si_O_Si_bridges": 47, "oxygens_on_one_Si": 2, "O_O_bonds": 0}, "structure_from_the_learned_potentials": {"cell_angstrom": [10.5, 10.5, 29.0], "elements": "Si O Si O O O O O O Si O O O O Si Si O Si O Si O O O O Si O Si Si O O Si O O Si Si Si O O O Si O Si O O O Si Si Si Si O O O O O O O O O O O Si Si O O Si O O Si O O O O Hf O O O O O O O O O O O Hf Hf Hf O Hf O O O O O Hf Hf O O Hf O Hf O O O Hf O O O O Hf Hf O O Hf O O O O Hf Hf O O Hf Hf O O Hf O O Hf O O O Hf Hf O O O Hf O Hf O Hf O O O Al O Al Al Al O Y O O Y Al O O O O Al O O", "tags": "11101010110010101110000110000110000010011010110111100110111000100001110011112122211211121222111221212222121122212221211121121112211112211221222211111111111111111111", "positions_angstrom": [[4.864, 9.702, 11.736], [10.035, 1.098, 10.363], [2.254, 8.676, 11.574], [9.895, 1.526, 6.36], [6.03, 2.722, 12.43], [2.95, 8.216, 5.638], [3.651, 8.82, 12.411], [3.954, 6.67, 9.063], [8.542, 2.305, 12.251], [9.502, 1.078, 11.909], [7.539, 0.433, 5.592], [5.524, 9.154, 5.563], [1.432, 7.306, 11.904], [8.316, 4.594, 8.004], [7.698, 9.274, 11.664], [4.426, 3.384, 8.886], [2.594, 0.81, 13.624], [7.211, 4.55, 9.151], [1.822, 1.846, 10.968], [0.412, 2.685, 6.903], [1.203, 8.597, 7.55], [1.874, 0.763, 8.528], [1.94, 2.366, 6.487], [7.327, 5.912, 10.054], [8.175, 6.137, 11.42], [10.326, 4.081, 6.338], [7.068, 9.426, 6.034], [8.041, 10.284, 8.633], [0.317, 2.795, 8.532], [5.115, 8.93, 10.301], [1.642, 0.95, 12.385], [9.375, 7.399, 7.584], [2.1, 6.208, 7.133], [9.219, 7.242, 5.966], [4.06, 9.236, 6.293], [2.875, 1.327, 7.338], [0.174, 1.394, 13.009], [3.12, 4.274, 8.558], [8.546, 5.795, 5.641], [7.381, 3.294, 11.827], [6.311, 9.596, 12.444], [1.636, 7.568, 6.36], [7.951, 7.672, 11.852], [5.764, 4.244, 8.533], [7.498, 3.383, 10.235], [4.515, 2.4, 11.904], [8.265, 1.59, 6.469], [4.032, 8.288, 9.283], [0.507, 6.72, 10.678], [4.467, 3.057, 10.438], [7.661, 9.892, 10.15], [0.289, 7.352, 5.433], [3.415, 0.221, 6.294], [9.761, 5.851, 11.25], [2.617, 8.674, 9.987], [9.588, 9.929, 8.297], [3.508, 3.132, 12.895], [4.441, 0.765, 11.65], [8.868, 10.154, 12.352], [7.849, 1.303, 8.048], [10.303, 8.498, 8.347], [2.657, 5.803, 8.607], [1.437, 5.873, 9.681], [7.112, 9.356, 7.666], [8.732, 4.411, 6.46], [4.313, 8.902, 7.844], [8.168, 8.371, 5.432], [0.906, 1.636, 9.584], [1.324, 9.945, 11.83], [10.39, 8.001, 9.886], [4.19, 2.051, 7.984], [7.878, 3.098, 5.967], [4.353, 9.437, 17.346], [2.982, 5.77, 17.871], [0.8, 5.992, 19.86], [4.359, 8.43, 19.245], [0.853, 4.279, 23.567], [5.806, 5.908, 17.929], [4.354, 4.279, 23.567], [0.854, 9.528, 23.568], [9.606, 1.87, 21.558], [4.427, 1.036, 19.96], [5.644, 3.771, 19.298], [7.854, 9.527, 23.567], [7.932, 9.87, 17.909], [6.434, 1.779, 15.918], [6.088, 7.41, 19.466], [4.355, 9.528, 23.567], [2.474, 7.179, 19.359], [6.105, 9.845, 21.748], [6.102, 1.872, 21.558], [9.605, 9.844, 21.747], [0.809, 8.444, 19.535], [9.169, 5.469, 14.723], [1.744, 4.013, 17.056], [2.603, 8.377, 23.138], [4.351, 7.088, 23.505], [4.28, 5.968, 19.997], [9.605, 3.128, 23.14], [8.255, 3.265, 19.687], [4.355, 5.713, 22.037], [7.856, 4.278, 23.568], [7.857, 7.086, 23.508], [4.356, 1.838, 23.514], [9.592, 7.216, 19.305], [2.604, 4.597, 21.749], [7.733, 2.972, 14.881], [2.697, 0.343, 18.067], [9.605, 4.592, 21.745], [6.105, 3.127, 23.141], [9.605, 8.377, 23.139], [7.886, 0.649, 19.724], [0.854, 7.086, 23.512], [4.356, 0.466, 22.042], [2.598, 7.123, 21.554], [9.588, 8.645, 17.711], [0.855, 1.837, 23.513], [0.916, 3.014, 18.849], [7.432, 4.55, 18.467], [0.855, 9.834, 18.003], [2.606, 1.875, 21.559], [6.475, 8.363, 17.394], [9.767, 2.012, 19.443], [2.604, 3.129, 23.142], [0.846, 0.639, 19.897], [7.832, 8.457, 19.551], [2.609, 1.798, 19.398], [6.106, 4.595, 21.749], [6.105, 7.121, 21.556], [6.198, 1.833, 19.366], [7.728, 5.958, 19.946], [7.057, 2.738, 17.506], [5.933, 0.414, 17.807], [7.856, 0.463, 22.04], [0.854, 5.714, 22.038], [3.361, 3.314, 18.26], [2.174, 2.452, 15.68], [7.854, 1.836, 23.51], [0.856, 0.465, 22.041], [8.874, 5.794, 17.727], [7.857, 5.712, 22.038], [9.608, 7.12, 21.556], [6.104, 8.378, 23.137], [2.606, 9.849, 21.75], [0.82, 5.857, 16.677], [2.34, 8.392, 17.503], [9.769, 5.232, 16.286], [0.949, 10.496, 15.947], [5.946, 6.903, 16.393], [4.349, 4.808, 18.633], [7.649, 4.734, 14.496], [4.464, 7.761, 16.057], [2.52, 6.874, 15.846], [7.933, 0.303, 15.975], [10.246, 3.501, 16.517], [9.779, 1.542, 15.626], [2.486, 0.714, 15.384], [7.616, 4.869, 12.462], [2.893, 4.825, 15.361], [4.914, 2.747, 15.296], [9.701, 0.786, 17.83], [3.435, 3.33, 14.646], [6.487, 5.752, 15.259], [4.044, 0.036, 15.766]]}, "structure_after_r2SCAN": {"cell_angstrom": [10.5, 10.5, 29.0], "elements": "Si O Si O O O O O O Si O O O O Si Si O Si O Si O O O O Si O Si Si O O Si O O Si Si Si O O O Si O Si O O O Si Si Si Si O O O O O O O O O O O Si Si O O Si O O Si O O O O Hf O O O O O O O O O O O Hf Hf Hf O Hf O O O O O Hf Hf O O Hf O Hf O O O Hf O O O O Hf Hf O O Hf O O O O Hf Hf O O Hf Hf O O Hf O O Hf O O O Hf Hf O O O Hf O Hf O Hf O O O Al O Al Al Al O Y O O Y Al O O O O Al O O", "tags": "11101010110010101110000110000110000010011010110111100110111000100001110011112122211211121222111221212222121122212221211121121112211112211221222211111111111111111111", "positions_angstrom": [[4.934, 9.699, 11.74], [10.132, 1.04, 10.347], [2.303, 8.739, 11.572], [9.895, 1.526, 6.36], [6.242, 2.569, 12.412], [2.95, 8.216, 5.638], [3.697, 8.84, 12.448], [3.954, 6.67, 9.063], [8.779, 2.46, 12.124], [9.609, 1.131, 11.886], [7.539, 0.433, 5.592], [5.524, 9.154, 5.563], [1.449, 7.392, 11.894], [8.316, 4.594, 8.004], [7.75, 9.35, 11.66], [4.426, 3.384, 8.886], [2.839, 1.147, 13.493], [7.202, 4.583, 9.144], [1.886, 1.941, 10.913], [0.412, 2.685, 6.903], [1.203, 8.597, 7.55], [1.874, 0.763, 8.528], [1.94, 2.366, 6.487], [7.333, 6.011, 9.935], [8.204, 6.231, 11.283], [10.326, 4.081, 6.338], [7.068, 9.426, 6.034], [8.041, 10.284, 8.633], [0.317, 2.795, 8.532], [5.158, 8.873, 10.326], [1.78, 1.084, 12.354], [9.375, 7.399, 7.584], [2.1, 6.208, 7.133], [9.219, 7.242, 5.966], [4.06, 9.236, 6.293], [2.875, 1.327, 7.338], [0.297, 1.477, 12.965], [3.12, 4.274, 8.558], [8.546, 5.795, 5.641], [7.51, 3.366, 11.861], [6.364, 9.584, 12.47], [1.636, 7.568, 6.36], [8.035, 7.758, 11.743], [5.764, 4.244, 8.533], [7.506, 3.468, 10.257], [4.697, 2.397, 11.879], [8.265, 1.59, 6.469], [4.064, 8.282, 9.289], [0.541, 6.768, 10.678], [4.599, 3.0, 10.399], [7.647, 9.976, 10.156], [0.289, 7.352, 5.433], [3.415, 0.221, 6.294], [9.778, 5.88, 11.143], [2.667, 8.727, 9.994], [9.588, 9.929, 8.297], [3.836, 3.389, 12.767], [4.549, 0.76, 11.584], [8.906, 10.25, 12.342], [7.849, 1.303, 8.048], [10.303, 8.498, 8.347], [2.657, 5.803, 8.607], [1.463, 5.906, 9.69], [7.112, 9.356, 7.666], [8.732, 4.411, 6.46], [4.313, 8.902, 7.844], [8.168, 8.371, 5.432], [0.944, 1.659, 9.573], [1.458, 10.045, 11.893], [10.432, 8.054, 9.887], [4.19, 2.051, 7.984], [7.878, 3.098, 5.967], [4.86, 10.164, 16.896], [3.436, 6.551, 17.366], [1.28, 6.73, 19.331], [4.853, 9.214, 18.758], [1.341, 5.058, 23.067], [6.251, 6.661, 17.437], [4.843, 5.058, 23.067], [1.342, 10.307, 23.068], [10.094, 2.649, 21.058], [4.884, 1.803, 19.458], [6.116, 4.544, 18.806], [8.342, 10.306, 23.067], [8.407, 10.62, 17.492], [6.666, 2.345, 15.546], [6.583, 8.148, 18.98], [4.844, 10.306, 23.067], [2.954, 7.945, 18.866], [6.593, 10.624, 21.248], [6.591, 2.651, 21.058], [10.094, 10.623, 21.247], [1.293, 9.178, 19.07], [9.457, 5.969, 14.22], [2.156, 4.816, 16.629], [3.092, 9.156, 22.638], [4.839, 7.866, 23.005], [4.754, 6.743, 19.493], [10.094, 3.907, 22.64], [8.74, 4.049, 19.184], [4.843, 6.491, 21.537], [8.345, 5.057, 23.068], [8.345, 7.865, 23.008], [4.844, 2.617, 23.014], [10.069, 7.938, 18.802], [3.092, 5.376, 21.249], [8.104, 3.466, 14.481], [3.175, 1.183, 17.419], [10.094, 5.371, 21.245], [6.593, 3.906, 22.641], [10.094, 9.156, 22.639], [8.365, 1.425, 19.294], [1.343, 7.865, 23.012], [4.844, 1.244, 21.542], [3.087, 7.902, 21.054], [10.066, 9.389, 17.259], [1.344, 2.616, 23.013], [1.384, 3.778, 18.386], [7.878, 5.273, 17.934], [1.291, 10.594, 17.572], [3.095, 2.654, 21.06], [6.932, 9.094, 16.936], [10.232, 2.795, 18.974], [3.093, 3.908, 22.642], [1.358, 1.394, 19.376], [8.313, 9.207, 19.09], [3.097, 2.565, 18.886], [6.594, 5.374, 21.25], [6.594, 7.9, 21.056], [6.682, 2.603, 18.917], [8.199, 6.7, 19.424], [7.502, 3.384, 17.057], [6.401, 1.108, 17.435], [8.344, 1.241, 21.54], [1.342, 6.493, 21.538], [3.807, 4.123, 17.819], [2.708, 3.201, 15.398], [8.343, 2.615, 23.01], [1.344, 1.244, 21.541], [9.303, 6.547, 17.185], [8.345, 6.491, 21.538], [10.096, 7.899, 21.056], [6.593, 9.156, 22.638], [3.094, 10.628, 21.25], [1.227, 6.655, 16.117], [2.843, 9.183, 17.029], [10.192, 5.964, 15.746], [1.351, 11.253, 15.617], [6.395, 7.659, 15.918], [4.822, 5.585, 18.133], [7.914, 5.217, 14.213], [4.938, 8.569, 15.551], [2.982, 7.641, 15.341], [8.3, 0.954, 15.569], [10.687, 4.255, 16.078], [10.067, 2.256, 15.237], [2.968, 1.455, 15.271], [7.625, 5.013, 12.326], [3.28, 5.596, 14.855], [5.488, 3.795, 15.033], [10.104, 1.519, 17.409], [3.93, 4.063, 14.376], [6.883, 6.448, 14.835], [4.763, 1.035, 15.37]]}, "run_times": ["melt and quench of 2 cells with the learned potential PET-MAD, 64 runs (164 atoms): 2,008 to 5,995 s each on 4 vCPUs (AMD EPYC, Intel Xeon).", "r²SCAN relaxation, 128 runs (164 atoms): 88 to 833 s each on 16 vCPUs (AMD EPYC, Intel Xeon).", "HSE06 single point, 4 runs (164 atoms): 411 to 614 s each on 16 vCPUs (AMD EPYC)."]}